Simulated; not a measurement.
{"formula": "La2Au4Al3Sn", "space_group": "P-4m2", "property": "optical response and colour of a metal", "method": {"name": "r²SCAN", "program": "dft", "known_error": "In our tests on 21 metals, its reflectance near 633 nm missed the measured one by 4 percentage points in the median, but by 19 to 28 in copper, TiN and AuAl₂, and in an earlier test by 38 in VN."}, "notes": ["The spectrum is that of independent particles, without local fields or spin–orbit coupling. The free electrons' damping isn't calculated, but taken as 0.1 eV. The transitions between bands are smeared by 0.1 eV, and their lifetimes, which would smooth peaks and dips, are left out.", "A reflectance is a flat surface's at normal incidence, and the colour is that of its mirror reflection in daylight. They and ε are means over polarisations. The film is free-standing and has that mean ε, and the sunlight is AM1.5G. The sphere is far smaller than the wavelength, and a value for a range is a mean over photon energy. The dip is the lowest clear local minimum from 390 to 750 nm, and its place is only rough.", "r²SCAN puts the filled d bands of Au too high, so any transitions from them begin too low, in a true metal by some tenths of an eV. r²SCAN misplaces the f levels of La, so the transitions from or to them are unreliable.", "The lowest plasmon is taken as the first energy at which ε₁ rises through zero with an ε₂ under 2, or under 5 if that zero is sharp. The strongest peak of energy loss can lie far higher. Over 8 eV ε₁ often grazes zero, so the plasmon can be many eV wide, and another zero could have counted. Its energy hasn't been tested against measurement."], "structure": {"cell": {"a": 4.473, "c": 10.803}, "sites": [["La", "2g", 0, 0.5, 0.2411], ["Au", "1a", 0, 0, 0], ["Au", "1b", 0.5, 0.5, 0], ["Au", "2g", 0, 0.5, 0.6443], ["Al", "1c", 0.5, 0.5, 0.5], ["Al", "2g", 0, 0.5, 0.8778], ["Sn", "1d", 0, 0, 0.5]], "relaxed_in": "r²SCAN", "starting_structure": "a calculated one from the Alexandria database"}, "values": {"unscreened_plasma_energy_of_free_electrons_eV": 5.04, "least_unscreened_plasma_energy_over_polarisations_eV": 4.29, "polarisation_of_plasmon_and_onset": "across c", "lowest_plasmon_eV": 12.53, "interband_onset_eV": null, "reflectance_percent": {"450 nm": 47, "550 nm": 58, "633 nm": 55, "650 nm": 55}, "permittivity_at_633_nm": {"ε1": -2.5, "ε2": 21}, "dip_in_reflectance": {"wavelength_nm": 400, "reflectance_percent": 41}, "interband_ε2": {"0.5 eV": 49, "0.75 eV": 26, "1 eV": 21, "1.25 eV": 17, "1.5 eV": 17, "2 eV": 20, "3 eV": 9.7, "5 eV": 7.8}, "plasmonic_quality_−ε1/ε2_at_633_nm": 0.12, "colour_CIELAB": {"L*": 80, "a*": -5, "b*": 9, "C*": 10}, "sunlight_absorbed_by_an_opaque_piece_percent": 41, "daylight_through_a_10_nm_film_percent": 26, "width_of_hyperbolic_range_eV": 0.0, "absorption_of_a_small_sphere_in_water_um2_per_um3": {"400 to 700 nm": 20, "700 to 1350 nm": 7.3}, "mean_interband_ε2_from_800_to_2500_nm": 23}, "ground_state": {"method": "r²SCAN", "program": "dft", "energy_above_hull_meV_per_atom": 19, "magnetic_order": "none"}, "notes_on_the_results": {"notes": ["The free electrons' plasma energy is 5.04 eV (5.4 across c and 4.3 along c). The plasmon is given for light polarised across c, where the crystal conducts best. That polarisation's ε₁ first rises through zero at 1.48 eV, but with an ε₂ of 20 that is too damped to count as a plasmon. The lowest zero that is sharp, or has little loss, is the plasmon at 12.53 eV.", "Up to 8 eV, the mean ε₂ of the transitions between bands has local peaks of 21 at 1.9 eV and 11 at 3.5 eV. For light polarised across c, the ε₂ of the transitions between bands is already over 1 at 0.3 eV, the lowest energy that is looked at, so no onset is given. A clear window, in which it stays under 1 just above the plasmon, is looked for only where the plasmon lies under 5 eV.", "At 633 nm, by axis, ε is −4.6 + 24i across c and 1.8 + 13i along c. Depending on the polarisation, it reflects 60% across c and 44% along c, a contrast of 16 points.", "The absorption of a small sphere of it in water has no strong, clear peak between 0.5 and 5 eV, but rises to 72 μm² per μm³ by 5 eV. The sphere's plasmon needs ε₁ near −3.5 and a small ε₂.", "From 1.82 eV to 3.07 eV, ε₁ is negative for one polarisation and positive for another, and that is the widest of several such stretches. But to count as hyperbolic it has to be larger in size than ε₂ in both, and no such range is 0.05 eV wide. Within that stretch it comes nearest at 2.08 eV, where ε is −7.2 + 23i across c and 2.1 + 13i along c."]}, "run_times": {"this_property": ["r²SCAN single point with independent-particle optics (10 atoms, 294 k-points, 147-point k-mesh for the optics, 149 bands, k·p interpolation between the k-points): 83 s on 4 vCPUs (AMD EPYC)."]}}